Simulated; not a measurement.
{"material": "amorphous SiO₂/largely crystalline HfO₂ with an oxide layer of 50% Li and 50% P", "family": "dipole layers between amorphous silica and largely crystalline hafnia", "design": {"dopant": "Li", "codopant": "P", "share": 50}, "added_cations_1e14_per_cm2": {"Li": 3.63, "P": 3.63}, "method": "Learned potentials made this structure. NEP89 quenched the two films, and PET-MAD relaxed them, and then, with every mass set to 25 u, melted the middle of the stack at 5000 K, held it at 3200 K for 4.5 ps, cooled it to 1400 K in 9 ps and then to 100 K, and relaxed it. r²SCAN at 500 eV (PAW, Γ point, dipole correction) then relaxed it for up to 12 steps, towards 0.12 eV/Å. Atoms tagged 0 stayed where the potentials put them, and those tagged 2 moved as one body. The undoped stacks' and crystalline oxides' values were calculated beforehand in the DFT code, with the same PAW files. A threshold shift is the vacuum step of a blank, which is the same stack with a layer of HfO₂, less this stack's. In trials with P alone, no chain of bonds joined the silica to the hafnia in 3 of 16 cells. The shift of such a cell is that of two separate faces with the oxide between them, and not of a bonded gate stack.", "check_against_measurements": "This method missed its check: for six elements, differences between mean shifts were 0.32 V off, where 0.25 was allowed and predicting no change gives 0.44. That supports a large change's direction, and not its size. The other quantities are unchecked. No measured shift was compared for Li. No measured shift was compared for P.", "limits": "There is no silicon channel, gate metal or fixed charge, and the layer was put at the interface by hand. The potentials have no explicit long-range electrostatics. PET-MAD's energies favour large dipoles more than r²SCAN's do, so it probably exaggerates differences between layers. The slab's free faces can set its gap. The melt's height is fixed by an assumed volume for each oxide, which the added thickness mostly repeats.", "note": "This is one small glass. Its step scatters from glass to glass by 0.6 to 1.2 V, depending on the layer, so only the mean of many is a prediction. A state's shares are as the DFT code divides it among the atoms, and another division would give other shares.", "zero_of_the_shifts": "The blank only adds HfO₂ to HfO₂, which should shift nothing, yet its vacuum step lies 0.26 ± 0.05 V from that of the stack with no layer, for an unknown cause. So the zero of these shifts is unsure by about that much, and those from the blank were mostly more negative than the measured ones.", "threshold_shift_of_all_cells_V": {"mean": -0.717, "standard_error": 0.1, "cells": 127, "mean_from_the_stack_with_no_layer": -0.445}, "r2SCAN": {"vacuum_step_hafnia_less_silica_eV": -1.566, "slab_gap_eV": 3.238, "highest_filled_state_shares": {"O": 0.94, "Si": 0.04, "Hf": 0.0, "P": 0.0, "Li": 0.02}, "lowest_empty_state_shares": {"O": 0.4, "Si": 0.0, "Hf": 0.6, "P": 0.0, "Li": 0.0}, "threshold_shift_V": 0.421, "largest_force_left_eV_per_angstrom": 0.079, "dopants": {"Li": {"effective_coordination_number": 1.86, "oxygen_bond_angstrom": 1.897, "share_of_its_oxygens_on_Si": 0.78, "share_of_its_oxygens_on_Hf": 0.22}, "P": {"effective_coordination_number": 3.9, "oxygen_bond_angstrom": 1.534, "share_of_its_oxygens_on_Si": 0.19, "share_of_its_oxygens_on_Hf": 0.69}}, "Si_O_Si_bridges": 44, "oxygens_on_one_Si": 8, "O_O_bonds": 0}, "structure_from_the_learned_potentials": {"cell_angstrom": [10.5, 10.5, 29.0], "elements": "O O O O O O O O O Si O O Si Si O Si Si Si O O O O O O O Si O O O O O Si O O O O O O O O O O Si Si Si O Si O O O Si O O O Si Si O O Si Si Si O Si O Si Si O O Si O Si Si O Hf O O Hf Hf Hf O O Hf Hf O O O O Hf O O O O Hf Hf Hf Hf Hf O O O O Hf Hf O O O Hf O Hf O O O Hf Hf O O Hf O O Hf O Hf O O O Hf Hf O O O O O O Hf O O O O O O O O O O P Li O O P O O O O O O O Li Li P O O Li O P", "tags": "01101110110101000101001000100111001000011100110111111101000100000100111121112212122111121122111111222112222212221121222222121221111122122212111111111111111111111111", "positions_angstrom": [[2.528, 2.356, 7.828], [3.287, 8.572, 10.554], [9.524, 0.433, 10.641], [9.384, 2.866, 5.555], [1.677, 2.562, 12.895], [1.137, 5.77, 13.461], [5.645, 0.497, 12.816], [5.701, 1.542, 8.213], [3.278, 3.417, 11.144], [2.902, 7.175, 9.798], [9.777, 0.232, 5.824], [1.976, 6.418, 10.948], [1.121, 2.605, 8.602], [8.862, 0.738, 12.083], [4.651, 5.591, 5.285], [5.046, 5.304, 8.439], [5.757, 1.38, 6.6], [10.129, 9.75, 9.711], [10.267, 6.33, 7.64], [7.714, 1.898, 12.133], [6.161, 8.542, 7.942], [0.676, 4.146, 8.445], [3.187, 0.23, 15.689], [8.3, 8.687, 6.273], [2.06, 7.514, 8.426], [2.782, 2.344, 6.209], [2.728, 0.619, 11.469], [6.246, 7.569, 5.5], [6.214, 5.723, 7.407], [9.803, 8.25, 10.21], [1.224, 9.973, 9.62], [1.155, 6.947, 12.337], [2.756, 3.814, 5.521], [6.211, 10.37, 6.126], [5.145, 1.79, 10.546], [10.495, 1.789, 7.76], [9.468, 9.701, 8.279], [2.093, 6.323, 6.116], [4.251, 1.66, 5.987], [3.775, 0.074, 9.124], [1.189, 2.254, 10.173], [6.094, 9.991, 10.386], [6.706, 8.83, 6.446], [8.045, 3.649, 6.141], [2.709, 10.036, 10.217], [6.131, 2.337, 14.488], [3.29, 5.213, 6.104], [8.006, 9.885, 12.382], [9.988, 1.177, 13.163], [4.37, 6.548, 9.37], [2.223, 2.173, 11.408], [5.432, 4.218, 9.585], [5.995, 8.33, 12.51], [9.942, 6.651, 12.034], [1.117, 7.121, 7.154], [6.266, 2.024, 12.863], [1.428, 1.684, 5.56], [7.371, 4.934, 5.313], [9.78, 4.975, 8.406], [0.1, 2.683, 13.449], [6.162, 5.963, 5.802], [6.855, 2.518, 6.165], [9.676, 9.382, 6.708], [8.59, 4.231, 7.581], [10.389, 1.69, 6.128], [5.258, 0.616, 9.46], [3.717, 4.89, 7.634], [0.492, 8.458, 6.463], [6.424, 9.813, 12.003], [9.208, 5.545, 9.811], [4.893, 3.345, 10.824], [9.082, 6.909, 10.663], [3.62, 9.066, 23.715], [3.704, 4.044, 18.362], [1.942, 10.268, 17.928], [3.186, 7.682, 19.298], [1.872, 2.665, 23.285], [1.872, 7.914, 23.282], [1.903, 1.576, 19.57], [7.123, 6.625, 23.651], [3.522, 5.29, 20.066], [3.621, 5.25, 22.184], [5.372, 7.913, 23.283], [5.906, 8.29, 18.604], [5.359, 2.923, 17.952], [8.822, 0.735, 17.898], [0.261, 2.349, 18.789], [0.125, 0.0, 22.184], [8.407, 8.517, 19.451], [8.733, 3.429, 18.04], [0.119, 3.816, 23.708], [5.37, 9.38, 21.895], [9.857, 2.257, 16.79], [5.436, 1.483, 19.449], [1.695, 6.12, 19.436], [1.872, 9.152, 19.634], [9.448, 5.362, 13.663], [7.108, 5.663, 19.976], [0.122, 6.626, 23.651], [3.623, 1.376, 23.657], [1.872, 4.129, 21.893], [7.375, 9.584, 18.175], [5.132, 6.863, 19.54], [8.874, 9.384, 21.891], [1.874, 1.403, 21.703], [8.875, 6.655, 21.697], [8.872, 2.663, 23.278], [0.122, 9.067, 23.709], [8.763, 1.83, 19.564], [7.119, 3.814, 23.704], [5.368, 1.401, 21.697], [7.123, 1.374, 23.648], [6.925, 4.317, 18.265], [9.035, 6.739, 19.55], [5.372, 6.652, 21.699], [7.987, 6.132, 17.677], [5.37, 2.664, 23.278], [8.871, 4.132, 21.89], [8.877, 1.404, 21.695], [0.121, 5.249, 22.183], [1.874, 6.651, 21.7], [7.122, 10.498, 22.182], [0.444, 0.12, 20.123], [3.622, 3.817, 23.71], [9.259, 6.314, 15.441], [7.121, 5.249, 22.183], [3.622, 10.499, 22.188], [0.013, 5.265, 20.093], [2.043, 4.968, 17.878], [5.139, 5.482, 18.098], [0.503, 7.791, 19.794], [7.018, 2.848, 19.787], [1.874, 9.378, 21.891], [8.873, 7.916, 23.279], [7.19, 0.329, 20.008], [3.621, 6.624, 23.655], [0.122, 1.375, 23.654], [5.369, 4.13, 21.888], [3.433, 0.072, 20.074], [7.122, 9.065, 23.708], [5.765, 0.357, 17.846], [3.587, 2.675, 19.833], [9.971, 3.805, 12.495], [2.708, 2.003, 17.48], [7.266, 3.228, 15.16], [2.435, 4.535, 12.84], [10.481, 3.235, 14.972], [10.165, 7.02, 17.672], [8.935, 7.001, 16.76], [6.702, 4.167, 16.179], [5.582, 3.375, 12.29], [7.463, 7.16, 10.876], [7.659, 6.494, 13.238], [8.267, 8.377, 16.608], [7.929, 3.996, 14.048], [5.451, 5.985, 11.971], [2.187, 9.667, 13.838], [4.974, 0.996, 16.28], [6.593, 6.865, 12.232], [1.457, 8.418, 12.765], [0.819, 0.969, 16.114], [5.839, 8.047, 9.536], [8.152, 2.118, 15.727], [2.206, 0.728, 16.712]]}, "structure_after_r2SCAN": {"cell_angstrom": [10.5, 10.5, 29.0], "elements": "O O O O O O O O O Si O O Si Si O Si Si Si O O O O O O O Si O O O O O Si O O O O O O O O O O Si Si Si O Si O O O Si O O O Si Si O O Si Si Si O Si O Si Si O O Si O Si Si O Hf O O Hf Hf Hf O O Hf Hf O O O O Hf O O O O Hf Hf Hf Hf Hf O O O O Hf Hf O O O Hf O Hf O O O Hf Hf O O Hf O O Hf O Hf O O O Hf Hf O O O O O O Hf O O O O O O O O O O P Li O O P O O O O O O O Li Li P O O Li O P", "tags": "01101110110101000101001000100111001000011100110111111101000100000100111121112212122111121122111111222112222212221121222222121221111122122212111111111111111111111111", "positions_angstrom": [[2.528, 2.356, 7.828], [3.315, 8.555, 10.524], [9.594, 0.406, 10.604], [9.384, 2.866, 5.555], [1.84, 2.448, 12.891], [1.213, 5.707, 13.425], [5.745, 0.449, 12.81], [5.701, 1.542, 8.213], [3.371, 3.381, 11.131], [2.921, 7.163, 9.778], [9.777, 0.232, 5.824], [2.018, 6.393, 10.922], [1.121, 2.605, 8.602], [8.958, 0.676, 12.058], [4.651, 5.591, 5.285], [5.046, 5.304, 8.439], [5.757, 1.38, 6.6], [10.202, 9.736, 9.674], [10.267, 6.33, 7.64], [7.826, 1.847, 12.099], [6.161, 8.542, 7.942], [0.676, 4.146, 8.445], [3.581, -0.146, 15.723], [8.3, 8.687, 6.273], [2.06, 7.514, 8.426], [2.782, 2.344, 6.209], [2.814, 0.586, 11.394], [6.246, 7.569, 5.5], [6.214, 5.723, 7.407], [9.933, 8.225, 10.177], [1.288, 9.984, 9.534], [1.24, 6.906, 12.331], [2.756, 3.814, 5.521], [6.211, 10.37, 6.126], [5.252, 1.756, 10.55], [10.495, 1.789, 7.76], [9.468, 9.701, 8.279], [2.093, 6.323, 6.116], [4.251, 1.66, 5.987], [3.85, 0.041, 9.077], [1.238, 2.262, 10.174], [6.149, 9.941, 10.385], [6.706, 8.83, 6.446], [8.045, 3.649, 6.141], [2.768, 10.017, 10.152], [6.379, 2.198, 14.497], [3.29, 5.213, 6.104], [8.095, 9.826, 12.353], [10.112, 1.048, 13.123], [4.389, 6.547, 9.355], [2.319, 2.134, 11.37], [5.466, 4.21, 9.576], [6.094, 8.28, 12.541], [10.022, 6.648, 12.021], [1.117, 7.121, 7.154], [6.39, 1.967, 12.858], [1.428, 1.684, 5.56], [7.371, 4.934, 5.313], [9.78, 4.975, 8.406], [0.284, 2.506, 13.492], [6.162, 5.963, 5.802], [6.855, 2.518, 6.165], [9.676, 9.382, 6.708], [8.59, 4.231, 7.581], [10.389, 1.69, 6.128], [5.322, 0.583, 9.456], [3.717, 4.89, 7.634], [0.492, 8.458, 6.463], [6.506, 9.762, 11.997], [9.237, 5.535, 9.824], [4.987, 3.314, 10.833], [9.169, 6.918, 10.653], [4.1, 8.576, 23.766], [4.167, 3.57, 18.384], [2.411, 9.9, 17.993], [3.673, 7.211, 19.382], [2.351, 2.175, 23.336], [2.352, 7.424, 23.334], [2.339, 1.116, 19.613], [7.603, 6.135, 23.703], [4.002, 4.786, 20.127], [4.1, 4.76, 22.236], [5.851, 7.423, 23.335], [6.369, 7.817, 18.719], [5.828, 2.444, 18.004], [9.179, 0.314, 17.903], [0.674, 1.859, 18.854], [0.604, -0.49, 22.235], [8.904, 8.072, 19.501], [9.183, 2.996, 18.088], [0.599, 3.326, 23.76], [5.85, 8.89, 21.946], [10.177, 1.821, 16.796], [5.873, 1.011, 19.516], [2.198, 5.644, 19.512], [2.364, 8.694, 19.659], [9.54, 5.29, 13.589], [7.582, 5.195, 20.038], [0.602, 6.136, 23.702], [4.102, 0.886, 23.708], [2.352, 3.639, 21.944], [7.794, 9.128, 18.265], [5.603, 6.374, 19.617], [9.353, 8.894, 21.942], [2.353, 0.913, 21.754], [9.354, 6.165, 21.748], [9.351, 2.173, 23.329], [0.602, 8.577, 23.76], [9.207, 1.36, 19.617], [7.598, 3.324, 23.756], [5.848, 0.911, 21.748], [7.602, 0.884, 23.699], [7.374, 3.867, 18.349], [9.528, 6.297, 19.581], [5.851, 6.162, 21.751], [8.423, 5.707, 17.753], [5.849, 2.174, 23.33], [9.35, 3.642, 21.941], [9.357, 0.914, 21.746], [0.6, 4.759, 22.234], [2.354, 6.161, 21.751], [7.601, 10.008, 22.234], [0.926, -0.371, 20.177], [4.101, 3.327, 23.762], [9.514, 5.979, 15.443], [7.6, 4.759, 22.234], [4.101, 10.009, 22.24], [0.498, 4.805, 20.139], [2.543, 4.56, 17.914], [5.591, 5.016, 18.173], [1.003, 7.314, 19.782], [7.476, 2.376, 19.85], [2.354, 8.888, 21.942], [9.352, 7.426, 23.331], [7.648, -0.143, 20.068], [4.101, 6.134, 23.706], [0.601, 0.885, 23.706], [5.849, 3.64, 21.94], [3.916, -0.394, 20.129], [7.602, 8.575, 23.759], [6.167, -0.127, 17.928], [4.034, 2.196, 19.865], [10.169, 3.681, 12.584], [3.108, 1.637, 17.494], [7.576, 2.968, 15.198], [2.478, 4.432, 12.89], [10.801, 2.825, 15.066], [10.577, 6.634, 17.628], [9.295, 6.613, 16.81], [7.075, 3.864, 16.282], [5.684, 3.32, 12.309], [7.561, 7.193, 10.885], [7.713, 6.352, 13.202], [8.605, 7.976, 16.671], [8.205, 3.799, 14.11], [5.531, 5.966, 11.878], [2.404, 9.458, 13.977], [5.384, 0.547, 16.373], [6.672, 6.823, 12.202], [1.57, 8.355, 12.798], [1.209, 0.544, 16.174], [5.853, 8.034, 9.537], [8.436, 1.807, 15.706], [2.608, 0.352, 16.751]]}, "run_times": ["melt and quench of 2 cells with the learned potential PET-MAD, 64 runs (164 atoms): 2,331 to 5,961 s each on 4 vCPUs (AMD EPYC, Intel Xeon).", "r²SCAN relaxation, 128 runs (164 atoms): 110 to 1,378 s each on 16 vCPUs (AMD EPYC, Intel Xeon).", "HSE06 single point, 4 runs (164 atoms): 411 to 694 s each on 16 vCPUs (AMD EPYC, Intel Xeon)."]}